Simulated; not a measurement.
{"property": "cleavage", "host": "VAl3", "host_structure": "D0₂₂", "plane": "(1 0 1)", "series": ["The cleavage of D0₂₂ VAl3", "The cleavage of D0₂₂ crystals on (1 0 1)"], "definition": "The work of separation is the energy to part the crystal at a cut, per unit area, and so is the sum of the two new faces' energies. The rigid one moves the two sides apart with no atom relaxed, and the traction is its slope with the opening. The cut is the one with the lowest relaxed work that was found in the plane's own cell, and the lowest work also counts any wider cell that was searched. Griffith's toughness is the stress intensity at which a sharp mode-I crack on this plane releases the lowest work, by anisotropic elasticity in plane strain. It is given as a range over the directions of the crack's front. It leaves out lattice trapping and plastic flow, so a ductile metal's real toughness is far higher. The z axis is the plane's normal, so a slab's upper face is (1 0 1).", "method": "r²SCAN in VASP 6.6.1 (a patched build), on 20 atoms that are 17.0 Å thick, in a cell of 3.74 × 4.89 Å at 68°, with about 12.5 Å of vacuum once they're apart. The learned potential PET-MAD ranked 4 cuts of the plane's own cell, and searched the lowest for other forms, in 176 relaxations from shakes and bursts of heat. It searched 2 doubled cells likewise, for reconstructions and stepped cuts, in 820 more. r²SCAN then relaxed the starts that are listed, and every value and structure here is DFT's. No atom was added or removed, and a reconstruction of a longer period would be missed. Proposed forms in which a layer peels off were left out, since in a metastable crystal they begin another phase. So were clean faces on which the search's heat or hard shakes had put an atom on another element's site, or sunk one metal below another, which takes diffusion. The slab's middle, with 6 of its atoms, was held as in the crystal. The rest was relaxed on 48 k-points, and the energy is on 128 k-points, with Methfessel–Paxton smearing of 0.2 eV and, where its faces differ, a dipole correction. A relaxation had that only if the slab has a gap and its two vacuum levels differ by over 1 eV. The closed cell has the same points in the plane, and its cut was opened by lengthening its third vector, with fewer points along that as it opens, which can move the curve's tail by up to 3% of the work. All values are from plane waves to 600 eV and the PAW datasets V_sv_GW and Al. Stresses were corrected for the basis's Pulay stress. Moments, parallel on each face, were tried on any d elements among the atoms that lose bonds. A magnetic state is given if it's over 4 meV lower, so where moments are just setting in, a traction can be too high by a few per cent of the peak. PBEsol, RPBE and r²SCAN+rVV10 repeated the key energies, and the traction at r²SCAN's peak, as single points on its structures, strained to their own lattices, but for r²SCAN+rVV10, which is on r²SCAN's. The other functionals had the starting moments of r²SCAN's magnetic states, and tried no others. Bader's charges are from critic2. Neighbours are listed out to 3.23 Å, or to 1.22 times the nearest one's distance if that is more, and gaps are those on the k-mesh. There is no spin–orbit coupling, zero-point motion or temperature.", "known_errors": "The main method missed its check against published measurements, most of them taken from abstracts or at second hand: Griffith's toughness was off by 64% (1.3 MPa√m) at the median of 12 measured planes of metallic crystals, and too low in 9, as plastic flow adds to the real one, and the order was right in 60% of the pairs whose measurements differ by over 30%. The plane of lowest toughness was one that is seen to cleave most readily in 36 of 47 crystals. In a sample of planes, a finer k-mesh or a thicker slab moved the work by under 1%, but by 3% where a face reconstructs deeply. Single points in a second code, our DFT code, on the same structures gave most works within 2%, and all within about 4%. With dispersion a slab still attracts its images: twice the vacuum raised such functionals' works by up to 0.013 J/m², which is 3% of a layered crystal's. A harder search of the wider cells was then added wherever a wider form competes, except in metallic elements, but such a plane may have a still lower one. The traction is that of the cut of the lowest rigid work, and on the learned potential another cut's peak is over 10% lower in 4% of planes.", "doubts": ["Some of these results are doubtful; see the notes after them."], "rigid_work_of_separation_J_per_m2": {"r2SCAN": 4.29, "PBEsol": 4.54, "RPBE": 3.79, "r2SCAN+rVV10": 4.65}, "relaxed_work_of_separation_J_per_m2": {"r2SCAN": 4.22, "PBEsol": 4.48, "RPBE": 3.74, "r2SCAN+rVV10": 4.59}, "relaxed_work_of_separation_in_a_wider_cell_J_per_m2": {"r2SCAN": 3.78, "PBEsol": 4.02, "RPBE": 3.32, "r2SCAN+rVV10": 4.16}, "agreement_on_the_lowest_work": "The methods span 0.84 J/m², or 22% of their mean size.", "peak_traction_GPa": {"r2SCAN": 27.5, "PBEsol": 25.6, "RPBE": 23.3, "r2SCAN+rVV10": 28.0}, "agreement_on_the_traction": "The methods span 4.7 GPa, or 18% of their mean size.", "opening_at_the_peak_r2SCAN_ang": 0.6, "Griffith_toughness_r2SCAN_MPa_sqrt_m": [0.98, 1.0], "stiffness_along_the_normal_r2SCAN_GPa": 259, "cut": {"bonds_broken_in_the_cell": "2 V–Al of 2.65 Å, 2 Al–Al of 2.65 Å, 4 Al–Al of 2.78 Å, 2 V–Al of 2.78 Å", "outermost_atoms": "1 Al on both faces", "gap_between_its_atomic_planes_ang": 0.85, "bonds_broken_per_nm2": 59.1, "rigid_work_per_broken_bond_r2SCAN_eV": 0.45}, "perfect_crystal_r2SCAN": {"space_group": "I4/mmm (139)", "conventional_cell_to_which_the_indices_refer": {"a_ang": 3.742, "c_ang": 8.234}, "atoms": [{"element": "Al", "neighbours_ang": "4 V at 2.646, 8 Al at 2.782", "bader_charge_e": 0.13}, {"element": "Al", "neighbours_ang": "4 Al at 2.646, 4 Al at 2.782, 4 V at 2.782", "bader_charge_e": -0.04}, {"element": "V", "neighbours_ang": "4 Al at 2.646, 8 Al at 2.782", "bader_charge_e": -0.05}]}, "rigid_opening_r2SCAN": {"columns": ["opening_ang", "energy_J_per_m2", "traction_GPa", "largest_moment_muB"], "rows": ["0 | 0.0 | -0.01 | –", "0.15 | 0.103 | 12.9 | –", "0.3 | 0.362 | 21.1 | –", "0.45 | 0.717 | 25.8 | –", "0.6 | 1.118 | 27.5 | 0.36", "0.8 | 1.66 | 26.3 | 0.72", "1.05 | 2.272 | 22.5 | 1.05", "1.4 | 2.915 | 14.9 | 1.66", "1.9 | 3.484 | 8.2 | 1.78", "2.6 | 3.894 | 4.13 | 1.85", "3.6 | 4.157 | 1.47 | 1.82", "apart | 4.285 | – | 1.82"]}, "starts_on_the_coarser_mesh_r2SCAN": [{"start": "the rigid cut", "work_J_per_m2": 4.57}, {"start": "the rigid cut", "cut": {"bonds_broken_in_the_cell": "2 V–Al of 2.65 Å, 2 Al–Al of 2.65 Å, 4 V–Al of 2.78 Å, 2 Al–Al of 2.78 Å", "outermost_atoms": "1 Al on the upper face and 1 V on the lower", "gap_between_its_atomic_planes_ang": 0.85}, "work_J_per_m2": 5.24}, {"start": "the rigid cut", "cut": {"bonds_broken_in_the_cell": "2 V–Al of 2.65 Å, 2 Al–Al of 2.65 Å, 8 Al–Al of 2.78 Å, 4 V–Al of 2.78 Å", "outermost_atoms": "1 Al on both faces", "shape": "the sides interlock by 0.85 Å"}, "work_J_per_m2": 6.35}, {"start": "the potential's lowest", "work_J_per_m2": 4.57}, {"start": "a trial of moments", "work_J_per_m2": 4.22, "ended": "as the one given"}, {"start": "a trial of moments", "work_J_per_m2": 4.22}, {"start": "a shake of the best", "work_J_per_m2": 4.22}, {"start": "the potential's lowest", "cells": 2, "cut": "another, which is stepped", "work_J_per_m2": 4.08}, {"start": "the potential's lowest", "cells": 2, "cut": "another, which is stepped", "work_J_per_m2": 4.5}, {"start": "a trial of moments", "cells": 2, "cut": "another, which is stepped", "work_J_per_m2": 3.78, "ended": "as the one given"}], "relaxed_slab_r2SCAN": {"work_function_eV": {"upper_face": 4.78, "lower_face": 3.81}, "moment_muB_per_cell": 2.85, "outermost_atoms_of_the_upper_face": [{"element": "Al", "depth_ang": 0.0, "moved_outwards_ang": 0.12, "moved_sideways_ang": 0.05, "neighbours_ang": "2 Al at 2.691, 2 V at 2.771, 1 Al at 2.841, 1 V at 2.897", "bader_charge_e": 0.0, "moment_muB": -0.04}, {"element": "V", "depth_ang": 0.98, "moved_outwards_ang": 0.0, "moved_sideways_ang": 0.03, "neighbours_ang": "2 Al at 2.630, 3 Al at 2.756, 2 Al at 2.771, 1 Al at 2.784, 1 Al at 2.897", "bader_charge_e": 0.18, "moment_muB": 1.89}, {"element": "Al", "depth_ang": 1.74, "moved_outwards_ang": 0.09, "moved_sideways_ang": 0.03, "neighbours_ang": "4 Al at 2.690, 3 V at 2.756, 2 Al at 2.797, 1 Al at 2.810, 1 V at 2.874", "bader_charge_e": -0.14, "moment_muB": -0.05}], "outermost_atoms_of_the_lower_face": [{"element": "Al", "depth_ang": 0.0, "moved_outwards_ang": -0.09, "moved_sideways_ang": 0.08, "neighbours_ang": "2 V at 2.618, 1 Al at 2.670, 2 Al at 2.729, 1 Al at 2.769", "bader_charge_e": -0.07, "moment_muB": 0.07}, {"element": "Al", "depth_ang": 0.72, "moved_outwards_ang": 0.04, "moved_sideways_ang": 0.05, "neighbours_ang": "2 Al at 2.679, 2 Al at 2.729, 2 V at 2.751, 1 Al at 2.769, 1 Al at 2.803, 1 V at 2.856", "bader_charge_e": 0.03, "moment_muB": 0.0}, {"element": "V", "depth_ang": 1.62, "moved_outwards_ang": 0.0, "moved_sideways_ang": 0.01, "neighbours_ang": "2 Al at 2.618, 2 Al at 2.640, 3 Al at 2.752, 3 Al at 2.794, 1 Al at 2.856", "bader_charge_e": -0.05, "moment_muB": 0.12}, {"element": "Al", "depth_ang": 2.46, "moved_outwards_ang": 0.01, "moved_sideways_ang": 0.01, "neighbours_ang": "2 Al at 2.651, 3 Al at 2.676, 1 V at 2.755, 1 V at 2.778, 3 Al at 2.784, 2 V at 2.797", "bader_charge_e": 0.0, "moment_muB": 0.0}], "structure": {"cell_ang": [[3.742, 0.0, 0.0], [1.871, 4.522, 0.0], [0.0, 0.0, 28.7]], "atoms_ang": ["Al 0.000 -3.825 6.339", "Al 0.000 -1.152 7.063", "V 0.000 1.561 7.954", "Al -1.871 -0.339 8.799", "Al 0.000 -2.211 9.659", "Al 0.000 0.442 10.508", "V 0.000 3.094 11.355", "Al -1.871 1.222 12.212", "Al 0.000 -0.652 13.063", "Al 0.000 1.996 13.915", "V 0.000 4.644 14.767", "Al -1.871 2.770 15.618", "Al 0.000 0.896 16.470", "Al 0.000 3.545 17.334", "V 0.000 6.187 18.170", "Al -1.871 4.318 19.033", "Al 0.000 2.406 19.899", "Al 0.000 5.062 20.815", "V 0.000 7.707 21.576", "Al -1.871 5.911 22.552"]}}, "slab_in_the_wider_cell_r2SCAN": {"cell": "4.89 × 7.21 Å at 74°", "sort": "a stepped cut, which shares the atoms otherwise between the sides", "work_function_eV": 4.16, "moment_muB_per_cell": 4.48, "outermost_atoms_of_either_face": [{"element": "Al", "depth_ang": 0.0, "neighbours_ang": "2 V at 2.642, 2 Al at 2.669, 1 Al at 2.675, 1 Al at 2.828", "bader_charge_e": -0.21, "moment_muB": -0.03}, {"element": "Al", "depth_ang": 0.69, "neighbours_ang": "2 Al at 2.679, 1 Al at 2.703, 1 V at 2.761, 1 V at 2.781, 1 Al at 2.791, 1 V at 2.920", "bader_charge_e": 0.02, "moment_muB": -0.06}, {"element": "Al", "depth_ang": 0.71, "neighbours_ang": "1 Al at 2.655, 1 Al at 2.665, 1 Al at 2.691, 2 V at 2.741, 2 Al at 2.826, 1 V at 2.890", "bader_charge_e": 0.02, "moment_muB": -0.04}, {"element": "V", "depth_ang": 1.64, "neighbours_ang": "1 Al at 2.606, 1 Al at 2.628, 1 Al at 2.641, 2 Al at 2.741, 3 Al at 2.775, 1 Al at 2.797, 1 Al at 2.890", "bader_charge_e": 0.13, "moment_muB": 1.12}, {"element": "V", "depth_ang": 1.67, "neighbours_ang": "1 Al at 2.604, 1 Al at 2.628, 1 Al at 2.643, 4 Al at 2.740, 2 Al at 2.760, 1 Al at 2.920", "bader_charge_e": 0.05, "moment_muB": 1.03}], "structure": {"cell_ang": [[1.871, 4.522, 0.0], [-5.613, 4.522, 0.0], [0.0, 0.0, 29.5]], "atoms_ang": ["Al 0.005 -3.872 6.343", "Al 3.750 -2.172 9.636", "Al 0.027 -1.134 7.049", "Al 3.705 -1.177 7.028", "V 0.038 1.602 7.982", "V 3.705 1.571 8.015", "Al -1.875 -0.276 8.690", "Al 1.876 -0.329 8.829", "Al -0.006 -2.162 9.679", "Al 3.742 -0.653 13.064", "Al -0.018 0.451 10.504", "Al 3.760 0.445 10.511", "V -0.004 3.099 11.355", "V 3.747 3.099 11.366", "Al -1.869 1.226 12.210", "Al 1.870 1.217 12.207", "Al 0.000 -0.653 13.064", "Al 3.742 0.895 16.470", "Al 0.000 1.996 13.915", "Al 3.742 1.996 13.915", "V 0.000 4.644 14.767", "V 3.742 4.644 14.767", "Al -1.871 2.770 15.619", "Al 1.871 2.770 15.619", "Al 0.000 0.895 16.470", "Al 3.749 2.405 19.855", "Al -0.001 3.539 17.324", "Al 3.743 3.548 17.327", "V 0.004 6.188 18.178", "V 3.738 6.189 18.167", "Al -1.852 4.315 19.029", "Al 1.854 4.320 19.023", "Al -0.007 2.415 19.898", "Al 3.737 4.115 23.191", "Al 0.005 5.041 20.844", "Al 3.737 5.094 20.704", "V -0.037 7.686 21.551", "V 3.780 7.717 21.519", "Al -1.897 5.899 22.485", "Al 1.909 5.942 22.506"]}}, "notes_on_the_results": {"doubts": ["From either of two starts, a single point for PBEsol's value kept under half the moments of the state that it repeats, so it may be another magnetic state's.", "From either of two starts, a single point for RPBE's value kept under half the moments of the state that it repeats, so it may be another magnetic state's.", "r²SCAN gave the host's atoms at the faces moments of up to 1.89 μB, though the crystal isn't a magnet. It tends to overstate metals' magnetism."]}, "run_times": ["r²SCAN relaxation of the crystal, in VASP (4 atoms): 1,114 s on 16 vCPUs (AMD EPYC).", "a search of cuts and their faces on the learned potential PET-MAD, 2 runs (20 atoms): 322 to 439 s each on 16 vCPUs (AMD EPYC, Intel Xeon).", "r²SCAN relaxation of a slab, in VASP, 6 runs (20 atoms): 826 to 2,832 s each on 16 vCPUs (AMD EPYC, Intel Xeon).", "r²SCAN relaxation of a slab, from a shake, in VASP (20 atoms): 2,206 s on 16 vCPUs (Intel Xeon).", "r²SCAN single point of a slab, in VASP, 5 runs (20 atoms): 397 to 2,131 s each on 16 vCPUs (AMD EPYC, Intel Xeon).", "r²SCAN single point of the closed cell, in VASP (20 atoms): 918 s on 16 vCPUs (Intel Xeon).", "r²SCAN single point of a partly opened cut, in VASP, 10 runs (20 atoms): 642 to 14,251 s each on 16 vCPUs (AMD EPYC, Intel Xeon).", "PBEsol relaxation of the crystal, in VASP (4 atoms): 89 s on 16 vCPUs (AMD EPYC).", "PBEsol single point of the closed cell, in VASP (20 atoms): 328 s on 16 vCPUs (AMD EPYC).", "PBEsol single point of a slab, in VASP, 2 runs (20 atoms): 784 to 1,102 s each on 16 vCPUs (AMD EPYC).", "PBEsol single point of a partly opened cut, in VASP, 2 runs (20 atoms): 844 to 1,460 s each on 16 vCPUs (AMD EPYC, Intel Xeon).", "RPBE relaxation of the crystal, in VASP (4 atoms): 99 s on 16 vCPUs (AMD EPYC).", "RPBE single point of the closed cell, in VASP (20 atoms): 261 s on 16 vCPUs (Intel Xeon).", "RPBE single point of a slab, in VASP, 2 runs (20 atoms): 999 to 1,096 s each on 16 vCPUs (AMD EPYC, Intel Xeon).", "RPBE single point of a partly opened cut, in VASP, 2 runs (20 atoms): 1,144 to 1,246 s each on 16 vCPUs (AMD EPYC).", "r²SCAN+rVV10 single point of the closed cell, in VASP (20 atoms): 962 s on 16 vCPUs (AMD EPYC).", "r²SCAN+rVV10 single point of a slab, in VASP, 2 runs (20 atoms): 1,742 to 2,527 s each on 16 vCPUs (AMD EPYC).", "r²SCAN+rVV10 single point of a partly opened cut, in VASP (20 atoms): 2,741 s on 16 vCPUs (AMD EPYC).", "a search of faces in a wider cell on the learned potential PET-MAD, 4 runs (40 atoms): 429 to 1,051 s each on 16 vCPUs (AMD EPYC).", "r²SCAN relaxation of a slab, in VASP, 5 runs (40 atoms): 1,371 to 6,180 s each on 32 vCPUs (AMD EPYC, Intel Xeon).", "r²SCAN single point of a slab, in VASP, 2 runs (40 atoms): 4,497 to 5,197 s each on 32 vCPUs (AMD EPYC, Intel Xeon).", "PBEsol single point of a slab, in VASP, 3 runs (40 atoms): 1,975 to 4,323 s each on 32 vCPUs (AMD EPYC).", "RPBE single point of a slab, in VASP, 2 runs (40 atoms): 2,175 to 3,235 s each on 32 vCPUs (AMD EPYC).", "r²SCAN+rVV10 single point of a slab, in VASP, 2 runs (40 atoms): 3,680 to 5,214 s each on 32 vCPUs (AMD EPYC).", "r²SCAN phonons and stiffness of the unstrained crystal, in VASP (32 atoms): 4,543 s on 32 vCPUs (AMD EPYC)."]}